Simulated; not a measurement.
{"formula": "LaP2", "space_group": "Cc", "property": "surface energy and band edges", "of": {"face": "(0 1 0)", "termination": "La2P, with 2 P at 1.12 Å beneath it as cut"}, "method": {"name": "r²SCAN on a slab, with HSE06 for the band edges that are marked so", "program": "dft", "known_error": "In our tests on ten faces, ionisation energies were on average 0.4 eV off in HSE06 and 0.8 in r²SCAN, and up to 1.1 and 1.7 too low (MgO), and seven faces' affinities 0.3 and 0.4 eV off on average, and up to 0.9 and 1.2; the surface energy is untested."}, "notes": ["The band edges are the crystal's own, and leave out the face's states in the gap.", "The cut breaks 20.1 La–P (3.00 to 3.25 Å) bonds per nm², for the two new faces together.", "The slab is bare and stoichiometric. A learned potential (PET-OMat) chose its cut and starting positions, from which r²SCAN relaxed it, with its middle held. A reconstruction may have been missed."], "structure": {"cell": {"a": 12.598, "b": 14.034, "c": 8.881, "beta": 134.65}, "sites": [["La", "4a", 0, 0.0376, 0], ["La", "4a", 0.1036, 0.4572, 0.9107], ["La", "4a", 0.1766, 0.2279, 0.7529], ["La", "4a", 0.3802, 0.1919, 0.5569], ["P", "4a", 0.0639, 0.1332, 0.3556], ["P", "4a", 0.2046, 0.3794, 0.3185], ["P", "4a", 0.294, 0.1289, 0.1459], ["P", "4a", 0.3135, 0.0346, 0.9538], ["P", "4a", 0.3213, 0.3722, 0.6552], ["P", "4a", 0.3954, 0.3691, 0.105], ["P", "4a", 0.4619, 0.2443, 0.3068], ["P", "4a", 0.4652, 0.1152, 0.9607]], "relaxed_in": "r²SCAN", "starting_structure": "a measured one from the Crystallography Open Database", "slab": {"atoms": 72, "thickness_A": 21.1, "surface_cell": {"a": 8.88, "b": 8.96, "gamma": 90.2}}}, "values": {"surface_energy_J_per_m2": 0.9, "ionisation_energy_eV": 3.31, "electron_affinity_eV": 2.58, "ionisation_energy_hse06_eV": 3.48, "electron_affinity_hse06_eV": 2.46, "gap_at_face_eV": 0.6, "filled_surface_states_above_valence_top_eV": 0.13, "tensile_surface_stress_averaged_over_directions_N_per_m": 0.2, "outer_atoms_move_out_from_slab_middle_A": {"La": {"least": -0.47, "greatest": -0.22}, "P": 0.03}}, "ground_state": {"method": "r²SCAN", "program": "dft", "energy_above_hull_meV_per_atom": 0, "magnetic_order": "none"}, "notes_on_the_results": {"notes": ["Another cut of this face gives 0.99 J/m².", "The remaining notes are on the crystal's structure and ground state.", "At its size, the gap in r²SCAN is typically 20 to 40% too narrow, by our tests, and can be under half the real one."]}, "run_times": {"this_property": ["The learned potential PET-OMat, first guess at the structure, which DFT may not use (24 atoms): 8 s on 4 vCPUs (AMD EPYC).", "The learned potential PET-OMat, screening and relaxations of candidate slabs, 5 runs: from 61 s (at most 128 atoms, 1 face) to 4.6 min (at most 128 atoms, 12 faces) on 16 vCPUs, summing to 11 min.", "r²SCAN single point, 31 runs: from 20 s (48 atoms, 4 k-points, cell with vacuum) to 5.7 min (72 atoms, 42 k-points, cell with vacuum) on 16 vCPUs (AMD EPYC), summing to 79 min.", "r²SCAN single point, 5 runs (cell with vacuum): from 5.5 min (120 atoms, 30 k-points) to 9.9 min (144 atoms, 24 k-points) on 32 vCPUs (AMD EPYC), summing to 36 min.", "r²SCAN relaxation in a fixed cell, 10 runs (cell with vacuum): from 84 s (48 atoms, 9 k-points, 8 steps) to 9.0 min (96 atoms, 6 k-points, 14 steps) on 16 vCPUs (AMD EPYC), summing to 45 min.", "r²SCAN single point with band energies, 3 runs (cell with vacuum): from 3.2 min (72 atoms, 16 k-points, bands at 20 k-points) to 8.6 min (144 atoms, 6 k-points, bands at 14 k-points) on 16 vCPUs (AMD EPYC), summing to 20 min.", "r²SCAN single point with band energies, 2 runs (24 atoms, bands at 1 k-point): 39 s (3×3×3 k-mesh) and 55 s (36 k-points) on 4 vCPUs (AMD EPYC).", "r²SCAN single point with band energies (120 atoms, 30 k-points, bands at 14 k-points, cell with vacuum): 7.2 min on 32 vCPUs (AMD EPYC).", "HSE06 single point with band energies (24 atoms, 3×3×3 k-mesh, bands at 1 k-point): 44 s on 32 vCPUs (AMD EPYC).", "HSE06 single point, 2 runs (cell with vacuum): 63 min (72 atoms, 6 k-points) and 2.4 h (96 atoms, 4 k-points) on 32 vCPUs.", "HSE06 single point, 2 runs (48 atoms, cell with vacuum): 22 min (4 k-points) and 90 min (9 k-points) on 16 vCPUs (AMD EPYC).", "Together these used 204 vCPU-hours.", "These runs were for 8 cuts of its faces together."]}}